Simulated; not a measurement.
{"formula": "Tm2YIn3Te6", "space_group": "C2/m", "property": "relaxed structure and formation energy", "method": {"name": "r²SCAN+rVV10", "program": "our DFT code"}, "notes": ["A learned potential took the relaxation's first steps, and DFT finished it. No distortion of lower symmetry was looked for, except any that an order of spins or orbitals brings, so the crystal may be unstable against one.", "The values with spin–orbit coupling rest on a further run, with no atom moved. All the others leave it out. In our tests on six compounds, our DFT code and VASP differed by 0.01 eV per atom on average in the coupling's effect on the formation energy. The coupling's change in the states at the Fermi level is from a coarse mesh of k-points, which in our tests left it up to 0.06 per eV per atom off.", "The hull is built from a list of measured and predicted phases of these elements, in the same method. Most of those were relaxed by a learned potential and then loosely by DFT, which in a few left the potential's cell as it was.", "A label such as In1 counts that element's sites, in the structure's order.", "Our list of phases has no other structure of this formula, so none was compared.", "Tm is calculated as trivalent, with its 4f electrons held in the core, so their moment and levels are left out. Its PAW file is pslibrary's, regenerated with an added f projector that was set by agreement with VASP.", "Holding 4f in the core leaves false steps in formation energy from one lanthanide to the next. The energy above the hull mostly cancels these steps. A frozen 4f shell overstates the lanthanides' contraction. In our r²SCAN tests against measured cells, insulators' volumes were typically 2% too large with Pr or Nd and 1 to 2% too small with Dy to Tm, against 0.5% too large with Y, La or Lu. Tm's empty 4f level may really lie below the conduction band, and narrow the gap.", "Its values with spin–orbit coupling are our DFT code's without it, plus the changes that VASP finds in r²SCAN, since our DFT code can't add it with our PAW files that hold 4f electrons in the core."], "caution": "Some of these results are doubtful; see the notes after them.", "structure": {"cell": {"a": 7.518, "b": 13.02, "c": 8.405, "beta": 107.33}, "sites": [["Tm", "4g", 0, 0.3331, 0], ["Y", "2a", 0, 0, 0], ["In", "2d", 0, 0.5, 0.5], ["In", "4h", 0, 0.1654, 0.5], ["Te", "4i", 0.2647, 0, 0.7824], ["Te", "8j", 0.2415, 0.1686, 0.219]], "relaxed_in": "r²SCAN+rVV10", "before_relaxation": {"source": "a calculated one from the Alexandria database", "space_group": "C2/m", "cell": {"a": 7.6, "b": 13.166, "c": 8.497, "beta": 107.34}, "sites": [["Tm", "4g", 0, 0.3332, 0], ["Y", "2a", 0, 0, 0], ["In", "2d", 0, 0.5, 0.5], ["In", "4h", 0, 0.1657, 0.5], ["Te", "4i", 0.2645, 0, 0.7838], ["Te", "8j", 0.2408, 0.1683, 0.2171]]}}, "values": {"formation_energy_eV_per_atom": -1.12, "energy_above_hull_meV_per_atom": 22, "band_gap_eV": 0.0, "states_at_fermi_level_per_eV_per_atom": 0.012, "unenhanced_sommerfeld_coefficient_mJ_per_K2_per_mol_of_atoms": 0.03, "density_g_per_cm3": 6.5, "volume_Å3_per_atom": 32.72, "magnetic_order_without_4f_moments": "none", "formation_energy_with_spin_orbit_eV_per_atom": -1.105, "band_gap_with_spin_orbit_eV": 0.0, "states_at_fermi_level_with_spin_orbit_per_eV_per_atom": 0.013, "dimensions_of_bonding": 3, "is_polar": false, "nearest_neighbours_Å": {"Tm–Te": 3.04, "Y–Te": 3.08, "In–Te": 3.36}, "neighbours": {"Tm": "6 Te (2 at 3.04 and 4 at 3.05 Å) [TmTe₆ octahedron]", "Y": "6 Te at 3.08 Å [YTe₆ octahedron]", "In1": "6 Te (2 at 3.36 and 4 at 3.38 Å) [InTe₆ octahedron, angles 80 to 100°]", "In2": "6 Te (2 at 3.36 and 4 at 3.38 Å) [InTe₆ octahedron, angles 80 to 101°]", "Te1": "2 Tm at 3.04 Å, 1 Y at 3.08 Å and 3 In (1 at 3.36 and 2 at 3.38 Å)", "Te2": "2 Tm at 3.05 Å, 1 Y at 3.08 Å and 3 In (1 at 3.36 and 2 at 3.38 Å)"}, "lowest_mixture_of_other_formulas": [{"formula": "Tm2Te3", "space_group": "Fddd", "share_of_atoms": 0.417, "formation_energy_eV_per_atom": -1.635, "structure_is_from": "the Materials Project"}, {"formula": "In4Te3", "space_group": "Pnnm", "share_of_atoms": 0.292, "formation_energy_eV_per_atom": -0.377, "structure_is_from": "the Materials Project"}, {"formula": "Y2Te3", "space_group": "Fddd", "share_of_atoms": 0.208, "formation_energy_eV_per_atom": -1.685, "structure_is_from": "the Materials Project"}, {"formula": "In", "share_of_atoms": 0.083}], "energy_above_that_mixture_meV_per_atom": 22}, "notes_on_the_results": {"notes": ["The states at the Fermi level are averaged over about 0.1 eV. The mesh of k-points doesn't resolve so few, so they and the Sommerfeld coefficient are only rough.", "Through its 6 Te, Tm shares edges with 3 Tm, 3 Y and 6 In, and corners with 6 In. Through its 6 Te, Y shares edges with 6 Tm and 6 In, and corners with 6 In. Through its 6 Te, each In shares edges with 4 Tm, 2 Y and 6 In, and corners with 4 Tm and 2 Y.", "The formation energy is relative to hcp Tm (taken without spin, though weak 5d moments would lower that metal by about 25 meV per atom in r²SCAN with 4f frozen), hcp Y (ferromagnetic in r²SCAN+rVV10, unlike the real metal; the moments lower that metal by about 40 meV per Y atom), fcc In and trigonal Te.", "No lower state came from starting with parallel spins.", "Any gap is under 0.05 eV, as the valence and conduction bands touch or nearly do. They are at most 0.02 eV apart.", "In VASP's r²SCAN it has no gap with spin–orbit coupling, as the valence and conduction bands overlap by at least 0.04 eV.", "Its bands, in r²SCAN+rVV10, touch or overlap only slightly, and that functional can close a real gap."], "on_the_method": {"known_error": "On compounds with a large volume per atom in our tests, it missed measured formation enthalpies by 0.06 eV per atom and volumes by 1.7% on average. Its competing phases and elements may have used any of our builds. Put on one zero, their energies agreed within 0.13 meV per atom in nine of ten, but about one magnetic run in fifty ended in another state."}}, "run_times": {"relaxation_and_ground_state": ["The learned potential PET-OMat, first guess at the structure, which DFT may not use (12 atoms): 12 s on 4 vCPUs (AMD EPYC).", "Our DFT code, r²SCAN+rVV10 single point (12 atoms, 3×3×3 k-mesh, spin-polarised): 9 s on 4 vCPUs (AMD EPYC).", "Our DFT code, r²SCAN+rVV10 single point, 4 runs (12 atoms): from 4 s (100 k-points, light settings) to 20 s (100 k-points, spin-polarised, light settings) on 16 vCPUs, summing to 41 s.", "Our DFT code, r²SCAN+rVV10 relaxation, 2 runs (12 atoms): 8 s (48 k-points, 5 steps) and 12 s (240 k-points, 2 steps) on 16 vCPUs (AMD EPYC).", "Our DFT code, r²SCAN+rVV10 single point with band energies, 3 runs (12 atoms, 63 k-points): from 5 s (bands at 27 k-points) to 23 s (bands at 119 k-points) on 16 vCPUs, summing to 41 s."]}}